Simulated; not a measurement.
{"series": "Interstitials in the middle of the oxide, in a stack of amorphous Ta₂O₅ between TiN(001) electrodes with 5.2 more O per nm², by the element", "what_changes": "the element", "about": "These values are gathered from the members' own records, and the series may have further members that aren't given here. A pair of members is compared in the methods that have both. The methods disagree on it if two put it in opposite orders, each by more than any stated margin, and it's otherwise too close to tell if one is within that margin. Signs are counted likewise. A percentage is null where the mean size is within the margin. Agreement between methods doesn't show that they're right.", "quantities": [{"quantity": "the formation energy at the electrode's Fermi level, with atoms from their elements, in eV", "methods_and_checks": ["Plane-wave PAW DFT, with waves that fade out about a cutoff of 510 eV and end at 561, a shifted 2×2×1 k-mesh and 0.2 eV of Gaussian smearing, extrapolated to none. The meta-GGA r²SCAN relaxed all the atoms, and so did the screened hybrid HSE06 for a defect that was put over 3.5 Å into the oxide. The other values, with the meta-GGA LAK's and the GGA PBEsol's, are single points on r²SCAN's structures. Each functional's last run had a search for lower electronic states, and a free spin unless a note says otherwise. A hybrid gives the oxide the widest gap of these, and is the least suited to the metal. Against 10 measured barriers for electrons, in stacks with stoichiometric interfaces, HSE06 was 1.34 eV off on average (42% of their size), mostly too low. That failed our check, as it did no better between like cases than predicting no change. Against 8 measured barriers for electrons, in stacks with oxidised interfaces, HSE06 was 0.80 eV off on average (25% of their size), mostly too low. That failed our check, as it did no better between like cases than predicting no change. A defect's shift of the barrier had the measured sign in 9 of 9 cases in HSE06, as a median over sites, though 7 of those medians were under 0.1 eV. No formation energy or size of a shift was checked. The cell is neutral, so any charge on the defect comes from the electrodes, whose Fermi level sets it. Every value is for this cell's 8.6 × 10¹³ defects per cm², with no correction to a lone defect. Inside the oxide that density favours smaller charges, lowers a positive defect's levels and raises a negative one's. No value has vibrations or temperature."], "members": [{"member": "H, 10.4 Å from the electrode's outer plane at interface 2, in the amorphous Ta₂O₅", "note": "Its charge state is +1 in HSE06, LAK and r²SCAN. In HSE06 the bonding also changed over 5 Å from the defect (O200–Ta254), which is particular to this model, and the bands' shifts include that dipole.", "HSE06": -0.12, "LAK": 0.01, "r²SCAN": -0.11}, {"member": "O, 8.7 Å from the electrode's outer plane at interface 1, in the amorphous Ta₂O₅", "note": "Its charge state is −2 in HSE06, LAK and r²SCAN. In HSE06 and r²SCAN the bonding also changed over 5 Å from the defect (Ti117–O250), which is particular to this model, and the bands' shifts include that dipole. By a continuum model that is good to about a factor of two, with a charge of −2 its periodic copies raise the formation energy by roughly 0.2 eV, against a lone defect's between the same electrodes. So the bands' shifts may include about that much of the stack's own rearrangement.", "HSE06": -2.75, "LAK": -2.93, "r²SCAN": -2.85}], "agreement": {"margin": 0.05, "all methods": {"on_each_member's_sign": {"agree": 1, "disagree": 0, "too_close_to_tell": 1}, "on_each_pair's_order": {"agree": 1, "disagree": 0}}, "LAK against HSE06": {"on_each_member's_sign": {"agree": 1, "disagree": 0, "too_close_to_tell": 1}, "on_each_pair's_order": {"agree": 1, "disagree": 0}, "mean_difference": -0.025, "mean_absolute_difference_as_percent_of_the_mean_size": 10.8, "mean_absolute_difference_in_changes_between_members_as_percent_of_their_mean_size": 11.8}, "r²SCAN against HSE06": {"on_each_member's_sign": {"agree": 2, "disagree": 0}, "on_each_pair's_order": {"agree": 1, "disagree": 0}, "mean_difference": -0.045, "mean_absolute_difference_as_percent_of_the_mean_size": 3.8, "mean_absolute_difference_in_changes_between_members_as_percent_of_their_mean_size": 4.2}}}]}